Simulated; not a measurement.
{"step": "CuH* + H* → Cu* + H2*", "face": "Cu(111)", "about": "Part of a network of reactions for the thermal atomic layer deposition of Cu on itself. The slab was cut from the crystal at rev-vdW-DF2's lattice (a = 3.608 Å), and is 6.2 Å thick, with its lowest 50% of atoms held. In rev-vdW-DF2's tests of this slab with Cl, CO and an adatom, a finer k-mesh than the energies' moved an energy of adsorption by up to 0.02 eV (1.4%), a wider cell (where the site was the same) by 0.03 eV (2.2%), and more held layers by 0.04 eV (3.0%), where the percentages are of those energies' mean size.", "method": "Plane-wave PAW DFT in our DFT code. rev-vdW-DF2 made the structures and vibrations, from starts that learned potentials proposed, and r²SCAN+rVV10, optB88-vdW and RPBE are single points on those structures. optB88-vdW is close kin to rev-vdW-DF2, so their agreement shows little, and RPBE has no dispersion, so it binds large fragments too weakly. A star marks what is adsorbed. Each fragment is alone in its cell on a clean face, where a film that grows is crowded and rough. Energies are electronic, with no zero-point energy unless they say so. The slab is Cu64, with its lowest 32 atoms held, in a cell of 0.90 nm² by 20 Å, with a dipole correction. Its k-mesh is 2×2 shifted for structures and 4×4 shifted for energies, which are extrapolated from a Gaussian smearing of 0.2 eV. Each energy had a search for lower electronic states. rev-vdW-DF2's also tested for a magnet, and the other methods have spin only where it found one. Wavenumbers are with the slab held still, so by the reduced mass the stretch of a bond to one of its atoms is too low, by up to about half where that atom is much the lighter. Reactants and products are each at their lowest found, and apart, from runs that aren't among those timed here. For a metal complex that any cycle doses, a whole silane, H2, O2, O3 and N2O, that is only among the forms in which it lands from the gas. Atoms count as bonded within 1.22 times the sum of their covalent radii plus 0.1 Å, and hollows of different stacking aren't told apart.", "search": "The learned potential PET-MAD began 18 scans and 40 guesses with the bonds half made, and refined the lowest, which it also tried at 24 other places. Another learned potential climbed from 32 copies of the lowest tops. DFT tried 2 of the lowest paths, and a lower one may exist. Moves between sites and conformers are taken to be faster than the step. One calculator jumped between all these structures, which is the likely cause of any warning on its trajectory's energy.", "known_errors": ["Against 15 barriers of small molecules on Ru, Rh, Ir and NiAl, derived from measurements (three are those of functionals that match molecular beams, one of them RPBE), the mean absolute error was 0.41 eV (46% of the mean size) in rev-vdW-DF2, 0.50 (55%) in r²SCAN+rVV10, 0.35 (39%) in optB88-vdW and 0.16 (18%) in RPBE. On average rev-vdW-DF2 put the 7 from the gas 0.56 eV (77%) too low, the 5 splittings on the surface 0.29 eV (31%) too low and the 3 recombinations 0.28 eV (22%) too high. In rev-vdW-DF2, 29 differences between them of over 0.2 eV (0.87 on average) were 58% off, and 86% had the right sign. So rev-vdW-DF2 missed our pass mark (0.2 eV and 25%, with differences under 50% off and 85% right in sign). RPBE met it. Trends between faces are barely tested. No measured case had a halogen, a precursor or a large ligand, or was on Mo or a silicide.", "In all 26 whole reactions that were checked against tabulated enthalpies (of metal halides, carbonyls and RuO₄), all four methods put the way from the gaseous precursor to the film too far uphill, by a mean 1.6 to 1.9 eV a molecule (47% to 57% of the mean size). Their spread doesn't show this error, and how it's shared among the steps is unknown.", "A random 162 steps were searched again on PET-MAD alone, about three times as hard and from another seed. In rev-vdW-DF2 its top was over 0.1 eV lower (about 14% of a typical barrier) in 24, and that much higher in 11. Only 10 of the lower ones were converged saddles that lead to the products, and those were at most 0.5 eV lower.", "As a test of the program alone, VASP made r²SCAN+rVV10 single points on the same structures for 1099 steps of smaller fragments without spin. Its barriers differed from our DFT code's by a mean 0.004 eV (0.6% of their mean size), and by at most 0.03."], "outcome": "The top is a saddle that was converged on DFT's forces, with a negative curvature along its mode. DFT relaxations from its two sides gave the structures before and after it. Those could stop at 0.05 eV/Å, so either may be a shelf and no true minimum.", "top_above_the_reactants_eV": {"rev-vdW-DF2": 0.72, "r²SCAN+rVV10": 0.86, "optB88-vdW": 0.71, "RPBE": 0.72, "range": "0.15 eV, 20% of their mean size (0.15 eV without RPBE)"}, "reaction_energy_eV": {"rev-vdW-DF2": 0.14, "r²SCAN+rVV10": 0.46, "optB88-vdW": 0.01, "RPBE": -0.08, "range": "0.54 eV, 313% of their mean size (0.45 eV without RPBE)", "signs": "differ, but only by RPBE's"}, "rates": {"about": "By transition-state theory, at kT/h over the highest in free energy of the top and the two sides, with no tunnelling, diffusion or count of equivalent paths. Where two fragments meet, a constant is per site, and is to be multiplied by both coverages. The adsorbate's atoms vibrate harmonically on a rigid slab, with imaginary modes and those under 50 cm⁻¹ raised to that, which understates the entropy of what is loosely bound.", "°C": [200, 300, 400], "forward": {"rev-vdW-DF2_zero_point_change_to_the_top_eV": -0.06, "rev-vdW-DF2_prefactor_over_the_top_at_300_°C_per_s": "2.2e+13", "log10_rate_constant_per_s": {"rev-vdW-DF2": [6.1, 7.5, 8.4], "r²SCAN+rVV10": [4.7, 6.3, 7.4], "optB88-vdW": [6.3, 7.6, 8.5], "RPBE": [6.1, 7.5, 8.4], "range": [1.6, 1.3, 1.1], "range_without_RPBE": [1.6, 1.3, 1.1]}}, "backward": {"rev-vdW-DF2_zero_point_change_to_the_top_eV": -0.05, "rev-vdW-DF2_prefactor_over_the_top_at_300_°C_per_s": "1.1e+10", "log10_rate_constant_per_s": {"rev-vdW-DF2": [4.5, 5.3, 5.9], "r²SCAN+rVV10": [6.5, 7.0, 7.3], "optB88-vdW": [3.3, 4.3, 5.1], "RPBE": [2.2, 3.5, 4.3], "range": [4.3, 3.5, 3.0], "range_without_RPBE": [3.2, 2.7, 2.2]}}}, "in_rev-vdW-DF2": {"apart": {"CuH*": "Cu to 3 Cu; H to 3 Cu", "H*": "H to 3 Cu", "Cu*": "Cu to 3 Cu", "H2*": "no bond to the slab"}, "along_the_path": {"before": {"eV_against_the_top_on_the_structures_mesh": -0.54, "parting_Cu1–H2_Å": 1.6, "forming_H2–H3_Å": 2.46, "bonded": "Cu to 4 Cu; H to 1 Cu; H to 3 Cu"}, "top": {"eV_against_the_top_on_the_structures_mesh": 0.0, "parting_Cu1–H2_Å": 1.85, "forming_H2–H3_Å": 1.06, "bonded": "Cu to 3 Cu; H to 1 Cu (×2)"}, "after": {"eV_against_the_top_on_the_structures_mesh": -0.51, "parting_Cu1–H2_Å": 4.05, "forming_H2–H3_Å": 0.75, "bonded": "Cu to 3 Cu"}}, "at_the_top": {"bonds_to_the_slab_Å": {"Cu1–Cu(s)": [2.38, 2.39, 2.44], "H2–Cu(s)": [1.69], "H3–Cu(s)": [1.69]}, "own_bonds_Å": {"Cu1–H2": 1.85}, "bader_charge_e": -0.11, "bader_charges_e": {"Cu1": 0.07, "H2": -0.08, "H3": -0.1}, "work_function_eV": {"clean": 5.02, "with_it": 4.6}, "d_band_centre_of_the_bonded_atoms_when_clean_eV": -2.44, "largest_move_of_a_slab_atom_Å": 0.08, "wavenumbers_cm-1": "829i 90 92 169 175 526 577 1243 1296", "structure_Å": "Cu1 0.00 0.00 1.87; H2 -0.08 -1.85 1.75; H3 -0.15 -2.80 1.30; Cu(s) 0.00 -1.65 0.08; Cu(s) -1.33 0.60 -0.02; Cu(s) 1.31 0.60 -0.03"}}, "run_times": ["a search for a fragment's poses with the learned potential PET-MAD (66 atoms): 92 s on 16 vCPUs (AMD EPYC).", "a search for a step's saddles with the learned potential PET-MAD (67 atoms): 953 s on 16 vCPUs (AMD EPYC).", "rev-vdW-DF2 search for a saddle and its ends in our DFT code, with the learned potential PET-MAD choosing the steps (67 atoms): 448 s on 16 vCPUs (AMD EPYC).", "rev-vdW-DF2 relaxation of a slab in our DFT code (64 atoms): 33 s on 16 vCPUs (AMD EPYC).", "rev-vdW-DF2 single point on a slab in our DFT code, with a search for lower electronic states, 3 runs (64 to 67 atoms): 17 to 555 s each on 16 vCPUs (AMD EPYC, Intel Xeon).", "r²SCAN+rVV10 single point on a slab in our DFT code, with a search for lower electronic states, 2 runs (64 to 67 atoms): 187 to 232 s each on 16 vCPUs (Intel Xeon).", "optB88-vdW single point on a slab in our DFT code, with a search for lower electronic states, 2 runs (64 to 67 atoms): 35 to 79 s each on 16 vCPUs (AMD EPYC).", "RPBE single point on a slab in our DFT code, with a search for lower electronic states, 2 runs (64 to 67 atoms): 31 to 48 s each on 16 vCPUs (AMD EPYC).", "searches for saddles and their ends with a learned potential, and not DFT (67 atoms): 17 s on one shared H100.", "rev-vdW-DF2 force constants of an adsorbate by finite differences in our DFT code (67 atoms): 160 s on 16 vCPUs (AMD EPYC)."]}